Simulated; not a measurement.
{"material": "Na(110) on CoSi(001) (FeSi structure)", "family": "metal films on silicides and a germanide", "design": {"metal": "Na(110)", "substrate": "CoSi(001)"}, "interface": "Na(110) on CoSi(001) (FeSi structure)", "metal_structure": "bcc", "model": "A clean film on a clean face, at 0 K. It is strained to a common cell with at least six of its atoms to a layer, and never to a smaller one or a multiple of that, even where the two lattices match, so it usually meets the face at many different sites. The work of adhesion is the work to part them, or twice the metal's surface energy if that is less. The contact angle follows from it by the Young–Dupré equation.", "method": "r²SCAN+rVV10 with PAW at 450 eV, in the DFT code. The learned potential PET-MAD searched for the face's reconstruction and the film's placing, and DFT relaxed the lowest that it found, with the ceramic's lower half held and the film's outer layers rigid. There is no dipole correction. Each material's crystal and surface energy, and an insulator's band edges, were calculated once beforehand, and aren't among this design's timed runs.", "check_against_measurements": {"summary": "No measurement of wetting was found for these crystals, so the values are unchecked. On insulating oxides and halides, the same method's changes were 0.73 J/m² off, against 0.84 for predicting none.", "properties": {}}, "caution": "Some of these results are doubtful; see the notes after them.", "work_of_adhesion_J_per_m2": 0.53, "work_to_part_J_per_m2": 1.36, "work_to_part_before_sides_relax_J_per_m2": 1.46, "work_to_part_by_PET_MAD_J_per_m2": 1.16, "given_back_as_sides_relax_J_per_m2": {"film": 0.09, "ceramic": 0.02}, "contact_angle_degrees": 0, "metal_surface_energy_J_per_m2": 0.26, "ceramic_surface_energy_mean_of_both_faces_J_per_m2": 2.4, "first_layer_above_highest_ceramic_atom_angstrom": 2.22, "first_layer_to_nearest_ceramic_atom": {"Na–Co": {"least_angstrom": 2.84, "mean_angstrom": 2.93, "film_atoms": 6, "film_atoms_near_the_least": 6, "near_means_within_angstrom": 0.35}, "Na–Si": {"least_angstrom": 2.83, "mean_angstrom": 2.94, "film_atoms": 6, "film_atoms_near_the_least": 6, "near_means_within_angstrom": 0.35}}, "in_the_top_angstrom_of_a_cell_of_the_bare_face": "2 Si and 2 Co", "area_angstrom2": 76.6, "film_principal_strains": [0.0395, -0.0199], "angle_as_laid_between_film_shortest_in_plane_bond_and_face_shortest_repeat_degrees": 36.9, "k_mesh": [6, 2, 1], "crystals": ["CoSi is indexed in P213, with a = 4.376 Å, as DFT relaxed it. It started from the Crystallography Open Database's entry 1010036, which PET-MAD relaxed first."], "structure_relaxed_by_PET_MAD": {"cell_angstrom": [[4.376, 0.0, 0.0], [0.0, 17.503, 0.0], [0.0, 0.0, 29.652]], "elements": ["Co", "Co", "Co", "Co", "Si", "Si", "Si", "Si", "Si", "Si", "Si", "Si", "Co", "Co", "Co", "Co", "Co", "Co", "Co", "Co", "Si", "Si", "Si", "Si", "Si", "Si", "Si", "Si", "Co", "Co", "Co", "Co", "Co", "Co", "Co", "Co", "Si", "Si", "Si", "Si", "Si", "Si", "Si", "Si", "Co", "Co", "Co", "Co", "Co", "Co", "Co", "Co", "Si", "Si", "Si", "Si", "Si", "Si", "Si", "Si", "Co", "Co", "Co", "Co", "Na", "Na", "Na", "Na", "Na", "Na", "Na", "Na", "Na", "Na", "Na", "Na", "Na", "Na", "Na", "Na", "Na", "Na", "Na", "Na", "Na", "Na", "Na", "Na"], "positions_angstrom": [[3.882, 2.608, 5.547], [3.882, 6.984, 5.547], [3.882, 11.359, 5.547], [3.882, 15.735, 5.547], [1.685, 1.8, 5.5], [1.685, 6.176, 5.5], [1.685, 10.552, 5.5], [1.685, 14.927, 5.5], [3.946, 0.416, 6.126], [3.946, 4.792, 6.126], [3.946, 9.167, 6.126], [3.946, 13.543, 6.126], [1.721, 3.952, 6.346], [1.721, 8.328, 6.346], [1.721, 12.703, 6.346], [1.721, 17.079, 6.346], [2.627, 1.715, 7.622], [2.627, 6.091, 7.622], [2.627, 10.467, 7.622], [2.627, 14.842, 7.622], [0.401, 2.591, 7.635], [0.401, 6.967, 7.635], [0.401, 11.342, 7.635], [0.401, 15.718, 7.635], [2.598, 3.966, 8.458], [2.598, 8.342, 8.458], [2.598, 12.717, 8.458], [2.598, 17.093, 8.458], [0.456, 0.456, 8.503], [0.456, 4.831, 8.503], [0.456, 9.207, 8.503], [0.456, 13.583, 8.503], [3.921, 2.65, 9.764], [3.916, 7.029, 9.76], [3.906, 11.4, 9.763], [3.914, 15.777, 9.76], [1.779, 1.768, 9.846], [1.774, 6.14, 9.834], [1.763, 10.522, 9.845], [1.766, 14.891, 9.832], [3.992, 0.407, 10.659], [3.992, 4.768, 10.658], [3.968, 9.159, 10.657], [3.962, 13.517, 10.655], [1.752, 3.887, 10.681], [1.727, 8.27, 10.66], [1.72, 12.639, 10.68], [1.743, 17.018, 10.66], [2.677, 1.745, 11.944], [2.665, 6.112, 11.915], [2.637, 10.498, 11.946], [2.64, 14.866, 11.916], [0.451, 2.601, 12.208], [0.441, 6.978, 12.162], [0.407, 11.355, 12.212], [0.407, 15.729, 12.15], [2.708, 3.987, 12.855], [2.64, 8.339, 12.782], [2.615, 12.742, 12.861], [2.694, 17.089, 12.78], [0.511, 0.413, 12.782], [0.51, 4.807, 12.774], [0.439, 9.164, 12.787], [0.439, 13.56, 12.776], [4.342, 12.378, 15.324], [6.536, 9.956, 15.059], [3.163, 18.708, 15.06], [6.3, 15.196, 14.862], [3.363, 23.936, 14.854], [5.322, 21.125, 15.322], [6.123, 12.386, 18.316], [3.896, 9.485, 18.191], [5.775, 18.232, 18.186], [3.813, 15.304, 18.169], [5.854, 24.058, 18.167], [3.547, 21.136, 18.317], [3.742, 12.363, 21.175], [5.93, 9.446, 21.175], [3.742, 18.197, 21.175], [5.93, 15.28, 21.175], [3.742, 24.031, 21.175], [5.93, 21.114, 21.175], [5.93, 12.363, 24.152], [3.742, 9.446, 24.152], [5.93, 18.197, 24.152], [3.742, 15.28, 24.152], [5.93, 24.031, 24.152], [3.742, 21.114, 24.152]]}, "structure_relaxed_by_DFT": {"cell_angstrom": [[4.376, 0.0, 0.0], [0.0, 17.503, 0.0], [0.0, 0.0, 29.652]], "elements": ["Co", "Co", "Co", "Co", "Si", "Si", "Si", "Si", "Si", "Si", "Si", "Si", "Co", "Co", "Co", "Co", "Co", "Co", "Co", "Co", "Si", "Si", "Si", "Si", "Si", "Si", "Si", "Si", "Co", "Co", "Co", "Co", "Co", "Co", "Co", "Co", "Si", "Si", "Si", "Si", "Si", "Si", "Si", "Si", "Co", "Co", "Co", "Co", "Co", "Co", "Co", "Co", "Si", "Si", "Si", "Si", "Si", "Si", "Si", "Si", "Co", "Co", "Co", "Co", "Na", "Na", "Na", "Na", "Na", "Na", "Na", "Na", "Na", "Na", "Na", "Na", "Na", "Na", "Na", "Na", "Na", "Na", "Na", "Na", "Na", "Na", "Na", "Na"], "positions_angstrom": [[3.882, 2.608, 5.547], [3.882, 6.984, 5.547], [3.882, 11.359, 5.547], [3.882, 15.735, 5.547], [1.685, 1.8, 5.5], [1.685, 6.176, 5.5], [1.685, 10.552, 5.5], [1.685, 14.927, 5.5], [3.946, 0.416, 6.126], [3.946, 4.792, 6.126], [3.946, 9.167, 6.126], [3.946, 13.543, 6.126], [1.721, 3.952, 6.346], [1.721, 8.328, 6.346], [1.721, 12.703, 6.346], [1.721, 17.079, 6.346], [2.627, 1.715, 7.622], [2.627, 6.091, 7.622], [2.627, 10.467, 7.622], [2.627, 14.842, 7.622], [0.401, 2.591, 7.635], [0.401, 6.967, 7.635], [0.401, 11.342, 7.635], [0.401, 15.718, 7.635], [2.598, 3.966, 8.458], [2.598, 8.342, 8.458], [2.598, 12.717, 8.458], [2.598, 17.093, 8.458], [0.456, 0.456, 8.503], [0.456, 4.831, 8.503], [0.456, 9.207, 8.503], [0.456, 13.583, 8.503], [3.924, 2.647, 9.786], [3.917, 7.026, 9.782], [3.908, 11.395, 9.786], [3.914, 15.776, 9.783], [1.776, 1.773, 9.854], [1.768, 6.142, 9.843], [1.759, 10.527, 9.853], [1.761, 14.895, 9.841], [3.99, 0.409, 10.664], [3.989, 4.765, 10.668], [3.96, 9.159, 10.66], [3.96, 13.515, 10.664], [1.758, 3.894, 10.689], [1.73, 8.281, 10.662], [1.728, 12.647, 10.687], [1.752, 17.03, 10.663], [2.683, 1.764, 11.96], [2.669, 6.122, 11.926], [2.638, 10.514, 11.962], [2.645, 14.879, 11.928], [0.455, 2.609, 12.22], [0.443, 6.982, 12.167], [0.407, 11.362, 12.214], [0.414, 15.735, 12.16], [2.723, 4.004, 12.855], [2.656, 8.349, 12.766], [2.634, 12.759, 12.859], [2.713, 17.101, 12.764], [0.535, 0.413, 12.781], [0.534, 4.811, 12.78], [0.459, 9.164, 12.78], [0.464, 13.563, 12.777], [4.331, 12.469, 15.352], [6.505, 9.981, 15.031], [3.194, 18.733, 15.028], [6.278, 15.204, 14.869], [3.378, 23.928, 14.863], [5.372, 21.216, 15.356], [6.088, 12.388, 18.323], [3.875, 9.476, 18.153], [5.802, 18.225, 18.145], [3.807, 15.302, 18.15], [5.865, 24.055, 18.144], [3.588, 21.14, 18.327], [3.742, 12.365, 21.137], [5.93, 9.448, 21.137], [3.742, 18.199, 21.137], [5.93, 15.282, 21.137], [3.742, 24.034, 21.137], [5.93, 21.116, 21.137], [5.93, 12.365, 24.114], [3.742, 9.448, 24.114], [5.93, 18.199, 24.114], [3.742, 15.282, 24.114], [5.93, 24.034, 24.114], [3.742, 21.116, 24.114]]}, "work_of_adhesion_is_capped": "The calculated work to part is larger than the metal's own work of cohesion, so the work of adhesion is the latter. The work to part is the interface's, and a margin of under about 0.1 J/m² doesn't settle which would break first.", "notes_on_the_results": {"warnings": ["The first layer's atoms have moved sideways against one another by 0.6 Å in rms, so that layer has turned or rearranged under the rest of the film, and the results are for that structure. In PET-MAD this placing takes 1.16 J/m² to part, against a median of 1.16 for all 16."]}, "run_times": ["search of a film's placings with PET-MAD (88 atoms): 52 s on 16 vCPUs (AMD EPYC).", "r²SCAN+rVV10 relaxation of a slab, 5 runs (24 to 88 atoms): 41 to 194 s each on 16 vCPUs (AMD EPYC, Intel Xeon)."]}